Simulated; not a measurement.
{"formula": "ZrPdP", "space_group": "Pnma", "property": "electric field gradients and quadrupole couplings", "method": {"name": "r²SCAN", "program": "dft", "known_error": "In our tests on 74 crystals, 83 quadrupole couplings of various elements lay typically 10% from the measured ones, and within 25% four times in five, though small ones can be far off."}, "notes": ["The gradients are for atoms at rest. Vzz is the tensor's principal value of largest size. A coupling is the size of eQVzz/h, for the isotope's tabulated quadrupole moment Q (Stone, IAEA, INDC(NDS)-0833, 2021)."], "caution": "Some of these results are doubtful; see the notes after them.", "values": {"sites": {"Zr": {"Vzz_1e21_V_per_m2": 1.33, "asymmetry": 0.88, "Vzz_axis": "along b", "isotope": "91Zr", "quadrupole_coupling_size_MHz": 5.68, "highest_NQR_line_MHz": 1.53}, "Pd": {"Vzz_1e21_V_per_m2": null}, "P": {"Vzz_1e21_V_per_m2": 4.58, "asymmetry": 0.31}}}, "structure": {"cell": {"a": 6.59, "b": 3.823, "c": 7.581}, "sites": [["Zr", "4c", 0.032, 0.25, 0.1782], ["Pd", "4c", 0.1526, 0.25, 0.5594], ["P", "4c", 0.26, 0.25, 0.8725]], "relaxed_in": "r²SCAN", "starting_structure": "a calculated one from the Alexandria database"}, "ground_state": {"method": "r²SCAN", "program": "dft", "energy_above_hull_meV_per_atom": 27, "magnetic_order": "none"}, "notes_on_the_results": {"notes": ["In 10²¹ V/m², Vzz comes out as −1.85 (asymmetry 0.55) at Pd. That isn't given as a value, since it's what is left of large parts that cancel, on which our codes have disagreed.", "At P, a coarser mesh of k-points may change the gradient by up to a quarter, or by 0.04 × 10²¹ V/m² where it is small.", "Where the asymmetry is near 1, Vzz's sign and axis say little."]}, "run_times": {"this_property": ["r²SCAN single point with electric field gradients, 2 runs (12 atoms): 9 s (980 k-points) and 9 s (480 k-points) on 16 vCPUs (AMD EPYC)."]}}